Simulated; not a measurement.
{"formula": "C8H14O4", "space_group": "P1", "property": "refractive index and optical absorption", "method": {"name": "r²SCAN+rVV10 by independent particles, moved to HSE06's gap, without excitons, local fields, phonons or spin–orbit coupling", "program": "dft", "known_error": "In our tests on three crystals of molecules or rare-gas atoms the refractive index was 6 to 9% too high, partly because their relaxed cells are denser than the measured ones."}, "notes": ["The onsets rest on HSE06's gap, which is too narrow in such crystals, and leave out excitons, which lower a real edge and so take back much of that error, or reverse it. In our two tests, that gap lay 0.3 and 0.4 eV above the measured edge of absorption.", "Coordinates of k are in the reciprocal axes of the conventional cell.", "The remaining notes are on the crystal's structure and ground state.", "In a crystal of molecules, the gap in r²SCAN+rVV10 was typically 35 to 45% narrower than by G₀W₀ in our tests."], "structure": {"cell": {"a": 5.622, "b": 6.106, "c": 6.42, "alpha": 93.11, "beta": 93.82, "gamma": 109.59}, "sites": [["C", "1a", 0, 0, 0], ["C", "1a", -0.0213, 0.8463, 0.1834], ["C", "1a", 0.1038, 0.2557, 0.0845], ["C", "1a", 0.2351, 0.899, 0.3076], ["C", "1a", 0.3637, 0.314, 0.2054], ["C", "1a", 0.3573, 0.1564, 0.3821], ["C", "1a", 0.6467, 0.7005, 0.7637], ["C", "1a", 0.7477, 0.9448, 0.8691], ["H", "1a", 0.1142, 0.3678, 0.9557], ["H", "1a", 0.1144, 0.8014, 0.8106], ["H", "1a", 0.2053, 0.1172, 0.6559], ["H", "1a", 0.2153, 0.7937, 0.4418], ["H", "1a", 0.3361, 0.4635, 0.6383], ["H", "1a", 0.3634, 0.8496, 0.2089], ["H", "1a", 0.4334, 0.4957, 0.2704], ["H", "1a", 0.5002, 0.2944, 0.0985], ["H", "1a", 0.5511, 0.1915, 0.4528], ["H", "1a", 0.6028, 0.9734, 0.9609], ["H", "1a", 0.7712, 0.0652, 0.7448], ["H", "1a", 0.8432, 0.8789, 0.2852], ["H", "1a", 0.9028, 0.6623, 0.1257], ["H", "1a", 0.9696, 0.2873, 0.1881], ["O", "1a", 0.1835, 0.9643, 0.867], ["O", "1a", 0.2123, 0.2177, 0.5383], ["O", "1a", 0.3999, 0.6288, 0.713], ["O", "1a", 0.7784, 0.5816, 0.7253]], "relaxed_in": "r²SCAN+rVV10", "starting_structure": "a measured one from the Crystallography Open Database"}, "values": {"refractive_index_at_long_wavelengths": 1.57, "electronic_permittivity": 2.47, "refractive_index_at_589_nm": 1.58, "refractive_index_at_589_nm_by_polarisation": {"at 24° from c": 1.55, "at 51° from b": 1.58, "at 24° from a": 1.62}, "birefringence_at_long_wavelengths": 0.067, "birefringence_at_589_nm": 0.07, "abbe_number": 73, "onset_of_direct_absorption_at_1_per_μm_eV": 7.03, "onset_above_band_gap_eV": 0.15, "onset_of_direct_absorption_at_10_per_μm_eV": 7.98, "direct_absorption_at_589_nm_per_μm": 0, "efficiency_of_an_ideal_solar_cell_0.5_μm_thick_by_direct_absorption_percent": 0.0}, "ground_state": {"method": "r²SCAN+rVV10", "program": "dft", "energy_above_hull_meV_per_atom": 111, "magnetic_order": "none"}, "notes_on_the_results": {"notes": ["Every transition is moved up by 1.31 eV, which makes the least direct gap 6.98 eV, as in HSE06. The band gap in HSE06 is 6.88 eV, and without phonons nothing is absorbed between the two.", "The transition across r²SCAN+rVV10's least direct gap, at a point near k = (0.04, 0.51, −0.33), is weak: its Kane energy 2|p|²/m is 0.03 eV, as a mean over polarisations. The first transition at that point whose mean Kane energy is 1 eV or more lies 1.29 eV higher.", "Some polarisation reaches 1 per μm at 7.00 eV, and at 7.08 eV all of them do, a spread of 0.08 eV. The first polarisation lies at 35° from b and the last at 27° from c, 75° apart.", "Up to 14 eV, the mean ε₂, smoothed by 0.1 eV, has peaks of 1.8 at 8.4 eV and 2.0 at 10.5 eV.", "The remaining notes are on the crystal's structure and ground state.", "Its volume ends 7% smaller than in the measured structure from which it began. The calculation leaves out thermal and zero-point expansion."]}, "run_times": {"this_property": ["HSE06 single point with band energies (26 atoms, 36 k-points, bands at 8 k-points): 17 s on 16 vCPUs (AMD EPYC).", "r²SCAN+rVV10 single point with independent-particle optics (26 atoms, 96 k-points, 48-point k-mesh for the optics, 94 bands, k·p interpolation between the k-points): 21 s on 16 vCPUs (AMD EPYC).", "r²SCAN+rVV10 single point with independent-particle optics (26 atoms, 96 k-points, 1 k-point for the optics, 43 empty bands): 16 s on 16 vCPUs (AMD EPYC).", "Together these used 14 vCPU-minutes."]}}